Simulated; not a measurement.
{"formula": "Ga6AlSn", "space_group": "P4/mmm", "property": "plasma frequency and Fermi velocity", "method": {"name": "r²SCAN", "program": "The DFT code and BoltzTraP2 26.3.1", "known_error": "In our tests on 28 metals, its plasma frequencies missed the measured ones by 13% in the median and were mostly too high, most of all in the magnets Fe and FeSn, at 1.7 and 2.6 times the measured."}, "notes": ["BoltzTraP2 interpolated the bands from 845 irreducible k-points. The sums over the Fermi surface are at 300 K, without spin–orbit coupling. The plasma frequency is Drude's, unscreened. All electrons are taken to have one mean free path λ, which isn't calculated. Correlations that make electrons heavier are left out.", "The remaining notes are on the crystal's structure and ground state.", "r²SCAN puts grey tin, the reference for Sn, about 0.1 eV per atom too far below white tin, the metal (against the real difference in Mehl et al., arXiv:2010.07168). So a metal's formation energy can be about 0.1 eV too high for each Sn atom, as our fit to measured intermetallics also finds, with a wide scatter. That changes its energy above the hull only where elemental Sn is a competing phase."], "caution": "The crystal's structure or ground state is in some doubt; see the notes after the results.", "values": {"plasma_frequency_eV": 10.15, "rms_fermi_velocity_1e5_m_per_s": 14.6, "resistivity_times_mean_free_path_1e-16_ohm_m2": 7.24, "lowest_plasma_frequency_eV": 8.92, "highest_plasma_frequency_eV": 10.71, "resistivity_times_mean_free_path_along_best_axis_1e-16_ohm_m2": 6.56, "resistivity_times_mean_free_path_along_worst_axis_1e-16_ohm_m2": 9.1}, "structure": {"cell": {"a": 3.989, "c": 9.542}, "sites": [["Ga", "1a", 0, 0, 0], ["Ga", "1b", 0, 0, 0.5], ["Ga", "4i", 0, 0.5, 0.2274], ["Al", "1c", 0.5, 0.5, 0], ["Sn", "1d", 0.5, 0.5, 0.5]], "relaxed_in": "r²SCAN", "starting_structure": "a calculated one from the Alexandria database"}, "ground_state": {"method": "r²SCAN", "program": "dft", "energy_above_hull_meV_per_atom": 167, "magnetic_order": "none"}, "notes_on_the_results": {"notes": ["The plasma frequency is 10.71 eV in the ab plane and 8.92 along c, with a root mean square of 10.15. On their own k-mesh, these sums have 0.35 states per eV and atom at the Fermi level.", "The resistivity times λ is 6.56 × 10⁻¹⁶ Ω m² in the ab plane and 9.10 along c, with a harmonic mean of 7.24.", "The remaining notes are on the crystal's structure and ground state.", "The crystal's relaxation moved far from the starting structure."]}, "run_times": {"this_property": ["r²SCAN single point with band energies, 2 runs (8 atoms, 294 k-points): 13 s (bands at 60 k-points) and 15 s (bands at 140 k-points) on 4 vCPUs (AMD EPYC).", "r²SCAN single point with band energies, 5 runs (8 atoms, 294 k-points): from 9 s (bands at 320 k-points) to 13 s (bands at 845 k-points) on 16 vCPUs (AMD EPYC), summing to 50 s.", "BoltzTraP2, band interpolation and Boltzmann transport, 4 runs (8 atoms, 8 bands): from 15 s (140 irreducible k-points) to 26 s (845 irreducible k-points) on 4 vCPUs (AMD EPYC), summing to 87 s.", "Together these used 21 vCPU-minutes."]}}